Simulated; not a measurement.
{"formula": "Cu4O3", "space_group": "I4_1/amd", "property": "relaxed structure and ground state", "method": {"name": "PBE0", "program": "dft", "in_general": "The crystal is relaxed with density functional theory in a plane-wave PAW code, using PBE0, a hybrid functional with a quarter of exact exchange, with spin. DFT starts from a learned potential's guess (PET-MAD or PET-OMat) where that lies near the starting structure, and from the starting structure too where the guess goes far. A few collinear magnetic orders are tried wherever a moment survives, and the relaxation keeps the starting symmetry unless such an order lowers it. All this is at 0 K, for perfectly ordered crystals, without zero-point energy, spin–orbit coupling, a Hubbard U or long-range dispersion forces. Here r²SCAN relaxes each crystal first and searches its magnetic orders. PBE0 then relaxes it again on a coarser k-mesh, and its energy is corrected to the usual mesh by the change that r²SCAN shows between the two. In HSE06, where we tested it, that leaves an error of about 2 meV per atom in an insulator, and up to 20 in a metal. Where both functionals give a crystal no moments and a gap of over 0.15 eV, and r²SCAN shows that the coarser mesh displaces its structure, that is corrected in the same way."}, "values": {"volume_Å3_per_atom": 12.0, "density_g_per_cm3": 5.97, "formation_energy_eV_per_atom": -0.633, "band_gap_eV": 3.25, "least_direct_gap_eV": 3.25, "magnetic_order": "antiferromagnetic", "net_spin_moment_μB_per_formula_unit": 0.0, "largest_atomic_spin_moment_μB": 0.71}, "structure": {"origin_choice": 2, "cell": {"a": 5.837, "c": 9.865}, "sites": [["Cu", "8c", 0, 0, 0], ["Cu", "8d", 0, 0, 0.5], ["O", "4a", 0, 0.75, 0.125], ["O", "8e", 0, 0.25, 0.1358]], "relaxed_in": "PBE0", "starting_structure": "a measured one from the Crystallography Open Database", "before_relaxation": {"space_group": "I4_1/amd", "origin_choice": 2, "cell": {"a": 5.837, "c": 9.932}, "sites": [["Cu", "8c", 0, 0, 0], ["Cu", "8d", 0, 0, 0.5], ["O", "4a", 0, 0.75, 0.125], ["O", "8e", 0, 0.25, 0.1327]]}}, "measured": ["Measured at an unlisted temperature: a = 5.837 Å and c = 9.932 Å (O’Keeffe and Bovin, American Mineralogist 63, 180, 1978; COD 9000603). The relaxed volume is 0.7% smaller. In the measured cell, the relaxed fractional coordinates put every atom within 0.04 Å of its measured place."], "notes_on_the_results": {"notes": ["Relaxed Cu₄O₃: space group I4_1/amd, 14 atoms in the primitive cell, 12.00 Å³ per atom, 5.97 g/cm³", "Neighbours: Cu1 has 4 O (2 at 1.91 and 2 at 1.98 Å) and 4 Cu at 2.92 Å [CuO₄ square, angles 83 to 97°]. Cu2 has 2 O at 1.84 Å (180° apart) and 4 Cu at 2.92 Å. O1 has 4 Cu at 1.91 Å. O2 has 4 Cu (2 at 1.84 and 2 at 1.98 Å).", "Formation energy: −0.633 eV per atom, from fcc Cu (space group Fm-3m) and O₂ molecules.", "Magnetism: antiferromagnetic, with no net moment. Spins are opposed in half of the Cu1–Cu1 pairs at 2.92 Å and in 3/4 at 3.22 Å. The moments within atomic spheres, whose radii are about 0.4 of each atom's shortest bond and so grow with it, are Cu1 ±0.71; O2 ±0.13 and 0.00 μB. r²SCAN searched the magnetic orders from nine collinear starts, and its best with opposed spins was then relaxed in PBE0, as were parallel spins. In PBE0 it lies 5.6 meV per magnetic atom below them. In r²SCAN itself, the best order with opposed spins lies 30 meV per magnetic atom below parallel spins. The parallel state has little or no gap there.", "This order strains the crystal by up to 0.3%, which is averaged out in the structure above.", "r²SCAN had relaxed the crystal to 11.83 Å³ per atom.", "Band gap (PBE0): 3.25 eV, direct. That is in the zone of the magnetic cell, which is twice as large as the crystal's primitive cell and folds its bands. On this structure r²SCAN's gap is 0.59 eV, and its least direct gap is 0.71 eV."]}, "run_times": {"this_calculation": ["r²SCAN single point, 12 runs: from 10 s (14 atoms, 200 k-points, spin-polarised, light settings) to 2.3 min (28 atoms, 100 k-points, spin-polarised, light settings) on 4 vCPUs, summing to 7.8 min.", "r²SCAN single point, 7 runs (spin-polarised): from 8 s (14 atoms, 600 k-points) to 37 s (28 atoms, 128 k-points) on 16 vCPUs, summing to 2.2 min.", "r²SCAN relaxation, 2 runs (spin-polarised): 11 s (14 atoms, 245 k-points, 6 steps) and 20 s (28 atoms, 60 k-points, 4 steps) on 16 vCPUs (AMD EPYC).", "PBE0 single point (28 atoms, 32 k-points, spin-polarised): 2.5 min on 32 vCPUs (Intel Xeon).", "PBE0 single point, 2 runs (spin-polarised): 41 s (14 atoms, 4×4×4 k-mesh) and 73 s (28 atoms, 32 k-points) on 16 vCPUs (AMD EPYC).", "PBEsol+U single point, 4 runs (spin-polarised): from 5 s (14 atoms, 16 k-points) to 16 s (28 atoms, 8 k-points) on 4 vCPUs, summing to 36 s.", "PBEsol+U search for the lowest filling of the orbitals, 2 runs (spin-polarised, light settings): 28 s (28 atoms, 8 k-points) and 45 s (14 atoms, 16 k-points) on 4 vCPUs (AMD EPYC).", "PBE0 single point (28 atoms, 32 k-points, spin-polarised): 5.8 min on 32 vCPUs (Intel Xeon).", "PBE0 single point (14 atoms, 4×4×4 k-mesh, spin-polarised): 3.5 min on 16 vCPUs (Intel Xeon).", "PBE0 relaxation (28 atoms, 32 k-points, spin-polarised, 5 steps): 3.6 min on 32 vCPUs (AMD EPYC).", "PBE0 relaxation (14 atoms, 4×4×4 k-mesh, spin-polarised, 5 steps): 1.8 min on 16 vCPUs (AMD EPYC).", "r²SCAN single point with band energies, 2 runs (28 atoms, 128 k-points, spin-polarised): 30 s (bands at 8 k-points) and 3.1 min (bands at 102 k-points) on 16 vCPUs.", "PBE0 single point with band energies (28 atoms, 32 k-points, bands at 2 k-points, spin-polarised): 88 s on 32 vCPUs (AMD EPYC).", "Together these used 11 vCPU-hours."]}}